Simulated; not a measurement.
{"formula": "YBiTe3", "space_group": "R3m", "property": "refractive index and optical absorption", "method": {"name": "r²SCAN with spin–orbit coupling, by independent particles, with the shift that would give HSE06's gap without the coupling, and without excitons, local fields or phonons", "program": "dft"}, "notes": ["Optical spectrum by independent particles, in the DFT code with r²SCAN and spin–orbit coupling, on the structure that r²SCAN+rVV10 relaxed, without excitons, local fields or phonons. Each transition is smeared by 0.1 eV, which limits how well an onset is placed.", "The remaining notes are on the crystal's structure and ground state.", "The ground state's two gaps alone don't show whether spin–orbit coupling has inverted the bands.", "Without spin–orbit coupling, the gap in r²SCAN+rVV10 of a compound of Pb, Bi or Po can be far wider than the real one, as it is in PbTe and Bi₂Te₃.", "With spin–orbit coupling a gap in r²SCAN+rVV10 is usually too narrow, unless the bands are inverted, so it needn't be nearer the real one than the gap without."], "caution": "Some of these results are doubtful; see the notes after them.", "values": {"refractive_index_at_589_nm": null, "onset_of_direct_absorption_at_1_per_μm_eV": null}, "structure": {"cell": {"a": 4.367, "c": 31.336}, "sites": [["Y", "3a", 0, 0, 0], ["Bi", "3a", 0, 0, 0.2024], ["Te", "3a", 0, 0, 0.385], ["Te", "3a", 0, 0, 0.6053], ["Te", "3a", 0, 0, 0.8155]], "relaxed_in": "r²SCAN+rVV10", "starting_structure": "a calculated one from the Materials Project"}, "ground_state": {"method": "r²SCAN+rVV10", "program": "dft", "energy_above_hull_meV_per_atom": 26, "magnetic_order": "none"}, "notes_on_the_results": {"notes": ["Since the unshifted direct gap with the coupling is so narrow, none of the figures in these notes is given as a value.", "Every transition is moved up by 0.13 eV, which without the coupling would make the least direct gap 1.41 eV, as in HSE06. The coupling narrows r²SCAN's least direct gap by 1.17 eV, to 0.11 eV, which the shift makes 0.24 eV. The band gap is taken as 0.24 eV too, since the change in r²SCAN's would leave the one in HSE06 at 0.25 eV, above that direct gap.", "Averaged over polarisations, absorption reaches 1 per μm (10⁴ cm⁻¹) at 0.24 eV, which is at the band gap of 0.24 eV, and 10 per μm at 1.22 eV. At 589 nm (2.10 eV) it is 30 per μm.", "Some polarisation reaches 1 per μm at 0.24 eV, and at 0.57 eV all of them do, a spread of 0.33 eV. By axis, it is first reached at 0.24 eV across c and 0.57 eV along c.", "Up to 7 eV, the mean ε₂ has a peak of 19 at 2.7 eV.", "With the ions held, the mean permittivity is 22.26 in the static limit, for a long-wave index of 4.72 and a birefringence of 1.050. At 589 nm the mean refractive index is 4.14 (4.03 across c and 4.35 along c), with a birefringence of 0.317. That photon's energy lies above the direct gap, so the index there is the real part of a complex one, and can change fast with the wavelength. The mean index rises by 0.0231 from 656 to 486 nm, for an Abbe number of 135.7, which doesn't count, since the crystal absorbs at or near those wavelengths.", "Sunlight (AM1.5G) offers 69.0 mA/cm² above the band gap of 0.24 eV, of which a film 500 nm thick on a mirror, with no reflection at its front, absorbs 68.7. With only the radiative loss of a perfect absorber with that gap, the film's efficiency would be 2.6%.", "Without the coupling, by the same functional and shift, absorption would reach 1 per μm at 1.41 eV, which is at its band gap of 1.41 eV; at 589 nm the absorption would be 27 per μm and the index 4.66; the film's efficiency would be 32.9%.", "Local fields would lower the index and the absorption most for light polarised perpendicular to its layers. The shift exceeds the unshifted direct gap with the coupling, so the strength of the absorption near the edge is uncertain. The coupling could be strong enough here to have inverted the bands, which this crystal's symmetry wouldn't show. If it has, this isn't an ordinary insulator's spectrum. With the coupling the unshifted direct gap is under 0.15 eV. In this sum one k-point at so narrow a gap stands for its whole cell of the mesh, or is missed, so the absorption near the edge and the permittivity can be out several times over."], "on_the_method": {"known_error": "Our tests don't cover a spectrum that fails its checks."}}, "run_times": {"this_property": ["r²SCAN single point, 2 runs (5 atoms): 6 s (64 k-points) and 11 s (338 k-points) on 4 vCPUs (Intel Xeon Platinum 8488C).", "r²SCAN single point with band energies, 4 runs (5 atoms, 64 k-points): from 7 s (bands at 48 k-points) to 14 s (bands at 19 k-points) on 4 vCPUs, summing to 37 s.", "HSE06 single point with band energies (5 atoms, 100 k-points, bands at 3 k-points): 21 s on 16 vCPUs (AMD EPYC).", "r²SCAN+SOC single point with band energies (5 atoms, 64 k-points, with a search for the band edges over many further k-points): 24 s on 16 vCPUs (AMD EPYC).", "r²SCAN+SOC ground state and band symmetries (5 atoms, 6×6×6 k-mesh): 18 s on 16 vCPUs (AMD EPYC).", "r²SCAN+SOC single point with independent-particle optics (5 atoms, 147 k-points, 9,408-point k-mesh for the optics, 72 empty bands): 18 min on 16 vCPUs (AMD EPYC).", "r²SCAN single point with independent-particle optics (5 atoms, 147 k-points, 9,408-point k-mesh for the optics, 36 empty bands): 2.6 min on 16 vCPUs (AMD EPYC).", "r²SCAN single point with independent-particle optics (5 atoms, 100 k-points, 36 empty bands): 81 s on 4 vCPUs (AMD EPYC).", "Together these used 6.0 vCPU-hours."]}}